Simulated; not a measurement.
{"material": "amorphous SiO₂/largely crystalline HfO₂ with an oxide layer of 75% Zr and 25% Dy", "family": "dipole layers between amorphous silica and largely crystalline hafnia", "design": {"dopant": "Dy", "codopant": "Zr", "share": 75}, "added_cations_1e14_per_cm2": {"Dy": 1.81, "Zr": 5.44}, "method": "Learned potentials made this structure. NEP89 quenched the two films, and PET-MAD relaxed them, and then, with every mass set to 25 u, melted the middle of the stack at 5000 K, held it at 3200 K for 4.5 ps, cooled it to 1400 K in 9 ps and then to 100 K, and relaxed it. r²SCAN in our DFT code at 500 eV (PAW, Γ point, dipole correction) then relaxed it for up to 12 steps, towards 0.12 eV/Å. Atoms tagged 0 stayed where the potentials put them, and those tagged 2 moved as one body. The undoped stacks' and crystalline oxides' values were calculated beforehand in our DFT code, with the same PAW files. A threshold shift is the vacuum step of a blank, which is the same stack with a layer of HfO₂, less this stack's. The learned potential is poor for open 4f shells, so it melted Y in place of Dy, and only the DFT relaxation tells the two apart. There Dy is trivalent, with its 4f electrons held in the core, so their levels are left out of the gap.", "check_against_measurements": "This method missed its check: for six elements, differences between mean shifts were 0.32 V off, where 0.25 was allowed and predicting no change gives 0.44. That supports a large change's direction, and not its size. The other quantities are unchecked. Measured with Dy alone, in other stacks: about −0.25 V from a 1 nm cap, of which an unknown share reached the interface (Van Elshocht et al., Journal of Vacuum Science and Technology B 27, 209, 2009). No measured shift was compared for Zr.", "limits": "There is no silicon channel, gate metal or fixed charge, and the layer was put at the interface by hand. The potentials have no explicit long-range electrostatics. PET-MAD's energies favour large dipoles more than r²SCAN's do, so it probably exaggerates differences between layers. The slab's free faces can set its gap. The melt's height is fixed by an assumed volume for each oxide, which the added thickness mostly repeats.", "note": "This is one small glass. Its step scatters from glass to glass by 0.6 to 1.2 V, depending on the layer, so only the mean of many is a prediction. A state's shares are as our DFT code divides it among the atoms, and another division would give other shares.", "caution": "Some of these results are doubtful; see the notes after them.", "zero_of_the_shifts": "The blank only adds HfO₂ to HfO₂, which should shift nothing, yet its vacuum step lies 0.26 ± 0.05 V from that of the stack with no layer, for an unknown cause. So the zero of these shifts is unsure by about that much, and those from the blank were mostly more negative than the measured ones. This layer's mean shift is negative from the blank and positive from the stack with no layer, so the calculation doesn't show which way it moves a threshold.", "threshold_shift_of_all_cells_V": {"mean": -0.199, "standard_error": 0.063, "cells": 128, "mean_from_the_stack_with_no_layer": 0.065}, "r2SCAN": {"vacuum_step_hafnia_less_silica_eV": -1.563, "slab_gap_eV": 4.184, "highest_filled_state_shares": {"O": 0.95, "Si": 0.04, "Hf": 0.0, "Zr": 0.0, "Dy": 0.02}, "lowest_empty_state_shares": {"O": 0.4, "Si": 0.01, "Hf": 0.17, "Zr": 0.42, "Dy": 0.0}, "threshold_shift_V": -0.077, "largest_force_left_eV_per_angstrom": 0.085, "dopants": {"Dy": {"effective_coordination_number": 5.83, "oxygen_bond_angstrom": 2.32, "share_of_its_oxygens_on_Si": 0.55, "share_of_its_oxygens_on_Hf": 0.36}, "Zr": {"effective_coordination_number": 5.17, "oxygen_bond_angstrom": 2.077, "share_of_its_oxygens_on_Si": 0.4, "share_of_its_oxygens_on_Hf": 0.52}}, "Si_O_Si_bridges": 41, "oxygens_on_one_Si": 14, "O_O_bonds": 0}, "HSE06_on_that_structure": {"vacuum_step_hafnia_less_silica_eV": -1.698, "slab_gap_eV": 5.33}, "structure_from_the_learned_potentials": {"cell_angstrom": [10.5, 10.5, 29.0], "elements": "O O Si O Si O Si O O O O Si O Si O O Si O O O O O O Si O O O O Si O O O Si Si Si O O Si O O Si O Si O O Si Si O O Si O Si Si O Si Si O O O O O O O O O O O Si O O Si Si O O Hf Hf O O O Hf Hf O O O O Hf Hf O Hf O Hf Hf O O O O O O O Hf Hf O O O O O O O O O Hf Hf O O O Hf Hf O O Hf O Hf O O O O Hf O Hf Hf O Hf Hf O O O O O Hf O Hf O O O O O O O O O O O O O O Zr Zr O O O Zr Zr Dy Zr Zr Dy O", "tags": "00001100111011010101000000110000100001011011001110101111010001100100101011122122111212212221211121221111211112211212122221222111222112221212122111111111111111111111111", "positions_angstrom": [[2.664, 7.051, 7.421], [5.564, 3.476, 7.893], [6.219, 0.589, 6.923], [2.446, 10.055, 8.833], [5.282, 3.783, 11.719], [7.832, 9.849, 10.198], [6.163, 3.412, 6.392], [1.375, 8.033, 5.388], [6.494, 9.387, 13.897], [6.708, 6.384, 9.975], [9.986, 8.917, 11.886], [8.824, 4.387, 7.21], [5.05, 5.376, 11.859], [9.15, 1.013, 17.759], [7.292, 1.156, 8.035], [0.614, 6.55, 12.256], [5.41, 6.345, 5.899], [4.198, 6.982, 9.854], [6.736, 7.254, 5.589], [10.312, 10.086, 9.718], [0.376, 8.959, 7.64], [8.032, 5.595, 7.89], [9.531, 3.603, 8.45], [0.558, 3.048, 8.472], [3.46, 4.846, 8.471], [6.916, 9.828, 6.188], [4.585, 2.883, 12.882], [5.941, 0.931, 10.602], [0.179, 8.973, 6.042], [4.008, 6.889, 5.205], [3.392, 2.081, 8.493], [5.607, 4.732, 5.575], [0.691, 3.095, 11.624], [7.649, 8.38, 6.38], [3.836, 6.4, 8.348], [9.908, 4.815, 6.07], [5.872, 1.86, 5.926], [9.221, 9.079, 10.414], [5.21, 6.528, 7.497], [1.26, 8.019, 10.043], [8.259, 2.636, 11.684], [7.77, 8.082, 7.991], [5.42, 6.655, 10.921], [9.044, 7.494, 9.955], [9.162, 8.438, 5.743], [3.307, 0.58, 7.87], [7.898, 6.827, 8.978], [8.346, 1.946, 10.232], [0.948, 1.634, 12.35], [0.934, 4.253, 5.964], [1.63, 4.032, 12.587], [4.21, 3.451, 8.756], [7.272, 0.838, 9.7], [1.896, 4.227, 15.254], [1.052, 9.29, 9.046], [5.946, 7.834, 13.727], [0.987, 2.714, 5.343], [4.633, 3.41, 10.304], [1.383, 4.032, 7.494], [1.86, 5.415, 5.331], [4.829, 0.07, 7.619], [1.044, 3.06, 10.029], [6.887, 3.481, 11.848], [2.594, 0.757, 6.415], [7.766, 3.491, 6.411], [2.648, 9.698, 16.194], [0.278, 0.039, 5.535], [2.464, 6.873, 5.801], [5.836, 7.735, 12.072], [0.528, 1.597, 7.724], [0.904, 8.007, 11.65], [1.073, 1.298, 6.194], [0.047, 1.919, 17.76], [3.755, 5.126, 18.791], [6.024, 5.227, 19.267], [2.421, 8.748, 23.375], [0.95, 8.751, 21.981], [5.798, 9.6, 17.177], [8.921, 8.759, 21.774], [2.423, 1.746, 23.374], [5.781, 8.901, 19.259], [7.584, 3.871, 19.713], [5.449, 7.046, 20.015], [1.275, 10.499, 23.795], [5.723, 1.742, 18.225], [2.422, 5.244, 23.372], [10.339, 3.497, 22.259], [9.103, 9.864, 14.912], [7.676, 5.249, 23.359], [3.72, 6.996, 23.744], [5.085, 6.998, 22.269], [1.127, 1.862, 19.585], [3.719, 10.497, 23.75], [10.43, 3.467, 20.172], [7.693, 8.85, 19.118], [3.718, 9.344, 18.797], [8.922, 1.748, 21.777], [2.532, 3.239, 19.948], [0.954, 5.246, 21.976], [5.083, 10.498, 22.271], [9.279, 4.797, 19.142], [0.836, 8.478, 18.108], [8.03, 1.465, 16.645], [0.14, 2.159, 14.989], [3.667, 8.752, 21.789], [9.438, 9.961, 17.419], [5.675, 4.241, 17.565], [0.872, 4.718, 18.106], [8.981, 4.21, 17.211], [6.197, 8.749, 21.975], [5.086, 3.497, 22.268], [6.287, 2.687, 16.316], [7.7, 6.169, 18.236], [6.199, 1.746, 21.982], [5.237, 3.393, 20.134], [10.34, 6.998, 22.257], [2.0, 8.882, 19.702], [8.972, 7.001, 23.727], [6.529, 10.496, 23.793], [7.674, 8.749, 23.36], [8.925, 5.25, 21.774], [2.023, 5.2, 19.745], [1.275, 3.498, 23.795], [8.97, 0.001, 23.737], [3.671, 1.745, 21.788], [2.771, 1.344, 18.409], [6.823, 1.876, 19.925], [9.979, 6.603, 19.787], [7.677, 1.747, 23.364], [10.337, 0.001, 22.262], [3.719, 3.494, 23.744], [3.96, 0.193, 17.2], [4.029, 3.087, 18.455], [6.199, 5.249, 21.974], [6.53, 3.502, 23.79], [1.278, 6.995, 23.79], [2.146, 7.069, 20.272], [8.97, 3.5, 23.73], [9.251, 7.949, 18.453], [3.671, 5.244, 21.788], [0.255, 3.679, 16.356], [0.953, 1.749, 21.98], [6.531, 7.0, 23.788], [5.717, 0.115, 20.236], [4.145, 2.237, 16.375], [9.321, 7.481, 16.497], [9.62, 3.513, 11.864], [0.759, 10.486, 20.151], [7.066, 4.137, 15.262], [6.198, 1.129, 15.0], [2.187, 8.655, 12.353], [3.72, 0.402, 13.652], [4.437, 7.828, 14.3], [8.518, 1.191, 19.209], [6.963, 6.934, 14.643], [1.023, 5.672, 13.986], [7.252, 10.098, 15.686], [9.884, 5.13, 15.004], [1.355, 7.445, 14.954], [8.235, 1.439, 12.822], [2.916, 9.142, 14.108], [10.063, 0.779, 13.708], [2.661, 2.45, 13.937], [0.37, 8.918, 15.988], [8.046, 5.709, 15.92], [5.734, 0.803, 12.774], [1.008, 10.071, 14.388]]}, "structure_after_r2SCAN": {"cell_angstrom": [10.5, 10.5, 29.0], "elements": "O O Si O Si O Si O O O O Si O Si O O Si O O O O O O Si O O O O Si O O O Si Si Si O O Si O O Si O Si O O Si Si O O Si O Si Si O Si Si O O O O O O O O O O O Si O O Si Si O O Hf Hf O O O Hf Hf O O O O Hf Hf O Hf O Hf Hf O O O O O O O Hf Hf O O O O O O O O O Hf Hf O O O Hf Hf O O Hf O Hf O O O O Hf O Hf Hf O Hf Hf O O O O O Hf O Hf O O O O O O O O O O O O O O Zr Zr O O O Zr Zr Dy Zr Zr Dy O", "tags": "00001100111011010101000000110000100001011011001110101111010001100100101011122122111212212221211121221111211112211212122221222111222112221212122111111111111111111111111", "positions_angstrom": [[2.664, 7.051, 7.421], [5.564, 3.476, 7.893], [6.219, 0.589, 6.923], [2.446, 10.055, 8.833], [5.318, 3.831, 11.692], [7.833, 9.864, 10.213], [6.163, 3.412, 6.392], [1.375, 8.033, 5.388], [6.484, 9.414, 13.744], [6.671, 6.376, 9.938], [9.996, 8.864, 11.84], [8.824, 4.387, 7.21], [5.05, 5.421, 11.845], [9.008, 1.09, 17.461], [7.292, 1.156, 8.035], [0.528, 6.439, 12.098], [5.41, 6.345, 5.899], [4.157, 7.011, 9.832], [6.736, 7.254, 5.589], [10.311, 10.08, 9.716], [0.376, 8.959, 7.64], [8.032, 5.595, 7.89], [9.531, 3.603, 8.45], [0.558, 3.048, 8.472], [3.46, 4.846, 8.471], [6.916, 9.828, 6.188], [4.686, 2.912, 12.879], [5.936, 0.984, 10.497], [0.179, 8.973, 6.042], [4.008, 6.889, 5.205], [3.392, 2.081, 8.493], [5.607, 4.732, 5.575], [0.735, 3.096, 11.577], [7.649, 8.38, 6.38], [3.836, 6.4, 8.348], [9.908, 4.815, 6.07], [5.872, 1.86, 5.926], [9.21, 9.063, 10.391], [5.21, 6.528, 7.497], [1.216, 7.963, 9.948], [8.262, 2.678, 11.627], [7.77, 8.082, 7.991], [5.384, 6.679, 10.868], [9.011, 7.478, 9.953], [9.162, 8.438, 5.743], [3.307, 0.58, 7.87], [7.878, 6.819, 8.966], [8.385, 1.944, 10.2], [1.002, 1.613, 12.212], [0.934, 4.253, 5.964], [1.692, 4.017, 12.529], [4.21, 3.451, 8.756], [7.299, 0.849, 9.674], [1.856, 4.27, 15.182], [1.051, 9.29, 9.032], [5.894, 7.887, 13.588], [0.987, 2.714, 5.343], [4.611, 3.433, 10.311], [1.383, 4.032, 7.494], [1.86, 5.415, 5.331], [4.829, 0.07, 7.619], [1.087, 3.098, 9.995], [6.937, 3.598, 11.704], [2.594, 0.757, 6.415], [7.766, 3.491, 6.411], [2.594, 9.796, 15.936], [0.278, 0.039, 5.535], [2.464, 6.873, 5.801], [5.754, 7.829, 11.945], [0.528, 1.597, 7.724], [0.863, 7.904, 11.547], [1.073, 1.298, 6.194], [-0.08, 1.94, 17.486], [3.621, 5.259, 18.36], [5.855, 5.307, 18.88], [2.205, 8.838, 22.975], [0.735, 8.841, 21.581], [5.73, 9.615, 16.929], [8.706, 8.849, 21.374], [2.207, 1.836, 22.974], [5.641, 8.962, 18.959], [7.396, 3.957, 19.364], [5.262, 7.098, 19.661], [1.06, 10.589, 23.395], [5.557, 1.833, 17.806], [2.206, 5.334, 22.972], [10.123, 3.587, 21.859], [9.06, 9.893, 14.647], [7.46, 5.339, 22.959], [3.504, 7.086, 23.344], [4.869, 7.088, 21.869], [1.029, 1.953, 19.266], [3.503, 10.587, 23.35], [10.221, 3.485, 19.799], [7.546, 8.897, 18.886], [3.587, 9.434, 18.464], [8.706, 1.838, 21.377], [2.389, 3.379, 19.552], [0.738, 5.336, 21.576], [4.867, 10.588, 21.871], [9.115, 4.892, 18.858], [0.664, 8.592, 17.795], [7.963, 1.582, 16.296], [0.17, 2.166, 14.79], [3.452, 8.842, 21.388], [9.173, 10.013, 17.115], [5.552, 4.329, 17.164], [0.684, 4.848, 17.828], [8.832, 4.223, 16.956], [5.981, 8.839, 21.575], [4.87, 3.587, 21.868], [6.197, 2.78, 15.925], [7.58, 6.255, 17.912], [5.984, 1.836, 21.582], [5.039, 3.486, 19.723], [10.125, 7.088, 21.857], [1.872, 8.998, 19.364], [8.756, 7.091, 23.327], [6.313, 10.586, 23.393], [7.458, 8.839, 22.96], [8.709, 5.34, 21.374], [1.929, 5.34, 19.377], [1.059, 3.588, 23.395], [8.755, 0.091, 23.337], [3.456, 1.835, 21.388], [2.663, 1.445, 18.053], [6.614, 1.975, 19.544], [9.83, 6.724, 19.512], [7.461, 1.837, 22.964], [10.121, 0.091, 21.862], [3.504, 3.584, 23.344], [3.928, 0.289, 16.897], [3.853, 3.217, 18.005], [5.984, 5.339, 21.574], [6.314, 3.592, 23.39], [1.062, 7.085, 23.39], [2.001, 7.191, 19.921], [8.754, 3.59, 23.33], [9.079, 8.022, 18.159], [3.455, 5.334, 21.388], [0.142, 3.713, 16.114], [0.737, 1.839, 21.579], [6.315, 7.09, 23.388], [5.516, 0.222, 19.849], [3.962, 2.36, 15.966], [9.206, 7.524, 16.204], [9.661, 3.492, 11.845], [0.615, 10.579, 19.788], [7.065, 4.16, 14.879], [6.006, 1.077, 14.868], [2.198, 8.461, 12.226], [3.663, 0.393, 13.411], [4.412, 7.865, 14.213], [8.297, 1.258, 18.866], [6.916, 6.946, 14.423], [1.052, 5.682, 13.852], [7.24, 10.143, 15.515], [9.858, 5.155, 14.782], [1.317, 7.47, 14.78], [8.161, 1.484, 12.759], [2.875, 9.147, 13.93], [10.062, 0.804, 13.495], [2.714, 2.454, 13.902], [0.254, 8.93, 15.713], [7.995, 5.732, 15.647], [5.682, 0.774, 12.63], [0.956, 10.036, 14.117]]}, "notes_on_the_results": {"known_limit": "Where our DFT code holds a lanthanide's 4f shell in the core, it uses pslibrary's PAW files with an added f projector. That projector was set by agreement with VASP, so a repeat in VASP isn't wholly independent. "}, "run_times": ["melt and quench of 2 cells with the learned potential PET-MAD, 64 runs (167 atoms): 2,020 to 5,222 s each on 4 vCPUs (AMD EPYC, Intel Xeon).", "r²SCAN relaxation in our DFT code, 128 runs (167 atoms): 122 to 805 s each on 16 vCPUs (AMD EPYC, Intel Xeon).", "HSE06 single point in our DFT code, 4 runs (167 atoms): 458 to 646 s each on 16 vCPUs (AMD EPYC)."]}